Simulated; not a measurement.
{"formula": "Ba2GaTaO6", "space_group": "Fm-3m", "property": "Seebeck coefficient against doping and temperature", "of": {"carriers": "electrons"}, "method": {"name": "Boltzmann equation at a constant relaxation time, on r²SCAN's bands with spin–orbit coupling", "program": "The DFT code and BoltzTraP2 26.3.1", "known_error": "In our only tests with gaps over 1 eV in r²SCAN, on three oxides and TiCoSb, whose gaps reach 2.2 eV, it fell short of all 14 measured coefficients, typically by a third."}, "notes": ["BoltzTraP2 interpolated the bands from 54 k-points that symmetry leaves distinct, and misses further points near the edges by about 1 meV.", "Each mass is that of one parabolic band with as many electrons and the same conductivity or Seebeck coefficient.", "While one sign of carrier conducts, the coefficient depends on how the relaxation time changes with energy, and not on its length. The second set of values has scattering in proportion to the density of states, which in doped crystals missed measurements by more, nearly always falling short, and sometimes had the wrong sign.", "Doping only moves the Fermi level in the static crystal's bands, which is crude at 10²¹ per cm³. Phonon drag and polarons are left out, and whether the crystal can be so doped or so heated isn't calculated.", "The remaining notes are on the crystal's structure and ground state.", "In a wide-gap oxide of Ti, V, Nb, Ta, Mo or W, the gap in r²SCAN is typically 0 to 15% below the measured edge of absorption, by our tests.", "With spin–orbit coupling a gap in r²SCAN is usually too narrow, so it needn't be nearer the real one than the gap without."], "caution": "Some of these results are doubtful; see the notes after them.", "structure": {"cell": {"a": 8.062}, "sites": [["Ba", "8c", 0.25, 0.25, 0.25], ["Ga", "4a", 0, 0, 0], ["Ta", "4b", 0.5, 0.5, 0.5], ["O", "24e", 0.2518, 0, 0]], "relaxed_in": "r²SCAN", "starting_structure": "a calculated one from the Alexandria database"}, "values": {"net_doping_per_cm3": [1e+18, 1e+19, 1e+20, 1e+21], "seebeck_coefficient_microvolt_per_K": {"300 K": [-648, -451, -262, -120], "600 K": [-764, -566, -370, -187], "900 K": [-813, -615, -417, -224]}, "seebeck_coefficient_with_scattering_by_density_of_states_microvolt_per_K": {"300 K": [-561, -364, -178, -51], "600 K": [-676, -478, -284, -116], "900 K": [-743, -545, -348, -164]}, "conductivity_over_relaxation_time_1e18_per_ohm_m_s": {"300 K": [0.016, 0.16, 1.6, 14], "600 K": [0.013, 0.13, 1.3, 12], "900 K": [0.011, 0.11, 1.1, 10]}, "fermi_level_above_the_conduction_band_bottom_eV": {"300 K": [-0.12, -0.06, 0.0, 0.09], "600 K": [-0.32, -0.2, -0.08, 0.06], "900 K": [-0.54, -0.37, -0.19, 0.01]}, "conductivity_mass_in_electron_masses": {"300 K": [1.8, 1.8, 1.8, 2.1], "600 K": [2.1, 2.2, 2.2, 2.3], "900 K": [2.6, 2.6, 2.6, 2.8]}, "seebeck_mass_in_electron_masses": {"300 K": [3.3, 3.3, 3.5, 4.5], "600 K": [4.1, 4.1, 4.1, 4.3], "900 K": [4.0, 4.0, 4.0, 3.9]}, "highest_power_factor_over_relaxation_time_1e10_W_per_m_K2_s": {"300 K": 20, "600 K": 42, "900 K": 50}, "doping_at_that_power_factor_per_cm3": {"300 K": 1e+21, "600 K": 1e+21, "900 K": 1e+21}, "seebeck_coefficient_at_that_power_factor_microvolt_per_K": {"300 K": -120, "600 K": -187, "900 K": -224}, "gap_of_these_bands_eV": 4.35}, "ground_state": {"method": "r²SCAN", "program": "dft", "energy_above_hull_meV_per_atom": 0, "magnetic_order": "none"}, "notes_on_the_results": {"notes": ["The bands have a gap of 4.35 eV, against a gap of 4.46 eV without spin–orbit coupling.", "Within 0.3 eV of their bottom, the conduction bands have minima at Γ (one valley, shared by 2 bands).", "The highest power factor is sought among the dopings of 10¹⁷ to 10²¹ per cm³ that give the coefficient the carriers' own sign, and leave the Fermi level within 0.5 eV of the gap. At 300, 600 and 900 K it is still rising at one of those limits."]}, "run_times": {"this_property": ["r²SCAN+SOC single point with band energies (10 atoms, 4×4×4 k-mesh, bands at 20 k-points): 17 s on 4 vCPUs (Intel Xeon).", "r²SCAN+SOC single point with band energies (10 atoms, 4×4×4 k-mesh, bands at 54 k-points): 13 s on 16 vCPUs (Intel Xeon).", "BoltzTraP2, band interpolation and Boltzmann transport (10 atoms, 12 bands, 54 irreducible k-points): 7 s on 4 vCPUs (AMD EPYC).", "BoltzTraP2, band interpolation and search for valleys (10 atoms, 12 bands, 54 irreducible k-points): 4 s on 4 vCPUs (AMD EPYC).", "Together these used 5.3 vCPU-minutes."]}}